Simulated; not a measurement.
{"formula": "KGe5Br11", "space_group": "C2/m", "property": "electric field gradients and quadrupole couplings", "method": {"name": "r²SCAN+rVV10", "program": "dft", "known_error": "In our tests on 74 crystals, 83 quadrupole couplings of various elements lay typically 10% from the measured ones, and within 25% four times in five, though small ones can be far off."}, "notes": ["The gradients are for atoms at rest. Vzz is the tensor's principal value of largest size. A coupling is the size of eQVzz/h, for the isotope's tabulated quadrupole moment Q (Stone, IAEA, INDC(NDS)-0833, 2021). A site's number counts its element's sites in the structure's order.", "The remaining notes are on the crystal's structure and ground state.", "The gap of a halide in r²SCAN+rVV10 is typically 25 to 35% too narrow, by our tests."], "caution": "Some of these results are doubtful; see the notes after them.", "structure": {"cell": {"a": 9.734, "b": 14.373, "c": 8.2, "beta": 108.81}, "sites": [["K", "2a", 0, 0, 0], ["Ge", "2b", 0, 0.5, 0], ["Ge", "8j", 0.2174, 0.1509, 0.6639], ["Br", "2c", 0, 0, 0.5], ["Br", "4i", 0.3907, 0, 0.6392], ["Br", "8j", 0.082, 0.2256, 0.3], ["Br", "8j", 0.2146, 0.3726, 0.0033]], "relaxed_in": "r²SCAN+rVV10", "starting_structure": "a calculated one from the Alexandria database"}, "values": {"sites": {"K": {"Vzz_1e21_V_per_m2": 1.88, "asymmetry": 0.92, "isotope": "39K", "quadrupole_coupling_size_MHz": 2.75, "highest_NQR_line_MHz": 1.56}, "Ge1": {"Vzz_1e21_V_per_m2": 2.55, "asymmetry": 0.5, "isotope": "73Ge", "quadrupole_coupling_size_MHz": 12.1, "highest_NQR_line_MHz": 1.98}, "Ge2": {"Vzz_1e21_V_per_m2": 7.04, "asymmetry": 0.42, "isotope": "73Ge", "quadrupole_coupling_size_MHz": 33.4, "highest_NQR_line_MHz": 5.48}, "Br1": {"Vzz_1e21_V_per_m2": -13.6, "asymmetry": 0.24, "Vzz_axis": "at 80° to its shortest bond (to Ge)", "isotope": "79Br", "quadrupole_coupling_size_MHz": 101, "highest_NQR_line_MHz": 51.2}, "Br2": {"Vzz_1e21_V_per_m2": 10.5, "asymmetry": 0.72, "Vzz_axis": "along b", "isotope": "79Br", "quadrupole_coupling_size_MHz": 78.7, "highest_NQR_line_MHz": 42.6}, "Br3": {"Vzz_1e21_V_per_m2": 24.6, "asymmetry": 0.14, "Vzz_axis": "towards a neighbouring Ge", "isotope": "79Br", "quadrupole_coupling_size_MHz": 183, "highest_NQR_line_MHz": 91.9}, "Br4": {"Vzz_1e21_V_per_m2": -21.0, "asymmetry": 0.6, "Vzz_axis": "at 90° to its shortest bond (to Ge)", "isotope": "79Br", "quadrupole_coupling_size_MHz": 157, "highest_NQR_line_MHz": 82.9}}}, "ground_state": {"method": "r²SCAN+rVV10", "program": "dft", "energy_above_hull_meV_per_atom": 82, "magnetic_order": "none"}, "notes_on_the_results": {"notes": ["By Löwdin's projections, Br1's p orbital along the axis of Vzz holds 1.92 electrons, and the two across it 1.74 each on average; Br3's p orbital along the axis of Vzz holds 1.60 electrons, and the two across it 1.86 each on average; Br4's p orbital along the axis of Vzz holds 1.92 electrons, and the two across it 1.70 each on average. These counts move charge from anions to cations, so they compare only between sites with like neighbours, and to about 0.03 electron. In our tests such counts followed large changes of a gradient, but not always those of about 10%.", "Where the asymmetry is near 1, Vzz's sign and axis say little.", "The remaining notes are on the crystal's structure and ground state.", "The crystal's strongest bonds, judged by their lengths, formed layers before its relaxation, and now form a three-dimensional network."]}, "run_times": {"this_property": ["r²SCAN+rVV10 single point with electric field gradients (17 atoms, 80 k-points): 19 s on 16 vCPUs (Intel Xeon).", "r²SCAN+rVV10 single point (17 atoms, 80 k-points): 16 s on 16 vCPUs (Intel Xeon).", "Together these used 9.3 vCPU-minutes."]}}